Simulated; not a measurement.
{"formula": "CaGa2Se4", "space_group": "I422", "property": "point defect", "of": {"defect": "N on Se's site"}, "method": {"name": "HSE06 supercell at one k-point, with the atoms held where r²SCAN+rVV10 left them after a search in PBEsol, and corrected for its size", "program": "VASP 6.6.1, with our DFT code for the band gap and the permittivities, and pydefect 0.10.1 for the correction", "known_error": "Only two deep acceptors' levels were checked, which were 0.06 and 0.13 eV deeper than measured; it binds localised holes less deeply than our study in r²SCAN, by up to 2 eV in the widest gaps."}, "notes": ["Charges from +3 to −1 were calculated, in a supercell of 56 atoms whose images lie 12.3 Å apart. There, at one mean-value k-point, away from Γ, VASP relaxed 19 defect structures with PBEsol, and then, with r²SCAN+rVV10, the best at each charge that the defect held. A relaxation stops, often at its first step in the second functional, once it is predicted to gain under 4 meV more in the first or 8 meV in the second, and that gain is counted. One that runs out of steps may have up to 50 meV left. The size correction (after Kumagai and Oba) uses a static permittivity of 11.6 to 18.2 by axis.", "Only the nearest neighbours are listed, so longer bonds may be left out.", "The remaining notes are on the crystal's structure and ground state.", "The gap in r²SCAN+rVV10 is typically 20 to 30% too narrow, by our tests."], "caution": "Some of these results are doubtful; see the notes after them.", "values": {"host_band_gap_eV": 2.63, "stable_charges": [1, -1], "transition_levels": [{"charges": "+1/-1", "above_valence_band_eV": 0.63, "below_conduction_band_eV": 2.0}]}, "structure": {"cell": {"a": 7.487, "c": 6.196}, "sites": [["Ca", "2a", 0, 0, 0], ["Ga", "4c", 0, 0.5, 0], ["Se", "8j", 0.1749, 0.6749, 0.25]], "relaxed_in": "r²SCAN+rVV10", "starting_structure": "a calculated one from the Alexandria database"}, "ground_state": {"method": "r²SCAN+rVV10", "program": "our DFT code", "energy_above_hull_meV_per_atom": 34, "magnetic_order": "none"}, "notes_on_the_results": {"notes": ["VASP then ran HSE06 on three of the defect's structures and on the perfect cell, with the atoms held. Those are the states that were stable in r²SCAN or might become so, and the hybrid hasn't tested any other charge. The valence-band top is the perfect cell's highest level, moved by r²SCAN's step from its k-point to the true top, and the gap of 2.6 eV is HSE06's by our DFT code.", "As the Fermi level rises through the gap, the defect's charge goes from +1 to −1. (+1/−1) lies 0.63 eV above the valence-band top and 2.00 eV below the conduction-band bottom. It takes more than one electron at once (negative U), and there the charge 0 lies 0.16 eV higher.", "Counting from the valence-band top, the study from r²SCAN+rVV10's energies, in the same gap, has (+1/0) unsettled at 0.33 eV; (0/−1) at 0.65 eV. That study's energy at a charge of 0 isn't plain r²SCAN's, whose self-interaction tends to spread a carrier. The trapped hole's energy is taken from its orbital, as calculated in the same structure without that carrier.", "At a charge of −1, it has 2 Ga at 1.93 Å and 2 Ca at 2.36 to 2.38 Å, where Se had 2 Ga at 2.41 Å and 2 Ca at 3.17 Å, and lies 0.5 Å off the site, and one Ca atom has moved 2.5 Å off its site. At a charge of +1, it has 2 Ga at 1.88 to 1.95 Å and 2 Ca at 2.37 Å, where Se had 2 Ga at 2.41 Å and 2 Ca at 3.17 Å, and lies 0.4 Å off the site, and one Ca atom has moved 2.6 Å off its site, and two Se have formed a bond of 2.45 Å.", "With self-interaction taken out, the study in r²SCAN traps a hole 0.65 eV from the valence-band top, at a charge of 0. Methods can differ by half an eV or more on such a carrier, even on one structure.", "HSE06 often makes so wide a gap too narrow, by a few tenths of an eV or, in the widest, by over 2 eV, so levels may lie further from one edge or both than is given, and one just inside the true gap may be missed.", "The remaining notes are on the crystal's structure and ground state.", "The crystal lies 34 meV per atom above another structure of this formula, a measured one (COD 1537523) in space group Fddd."]}, "run_times": {"this_property": ["Our DFT code, r²SCAN single point, 2 runs (7 atoms): 6 s (45 k-points) and 11 s (6×6×6 k-mesh) on 4 vCPUs (AMD EPYC).", "Our DFT code, r²SCAN single point with band energies, 4 runs (7 atoms): from 4 s (5×5×5 k-mesh, bands at 4 k-points) to 14 s (45 k-points, bands at 61 k-points) on 4 vCPUs (AMD EPYC), summing to 35 s.", "Our DFT code, HSE06 single point with band energies (7 atoms, 45 k-points, bands at 6 k-points): 69 s on 16 vCPUs (Intel Xeon).", "Our DFT code, r²SCAN DFPT Γ-point phonons, permittivity and Born charges with their ground state (7 atoms, 5×5×5 k-mesh, further k-points of its own for the field's response): 53 s on 16 vCPUs (Intel Xeon).", "pydefect, finite-size charge corrections, 30 runs: 2 to 6 s each on 4 vCPUs, summing to 82 s.", "Its runs, timed or not, include those on the perfect crystal, and the semilocal search for the defect's structures."]}}